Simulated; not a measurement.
{"formula": "MgCdZn2Te4", "space_group": "I-42m", "property": "infrared spectrum", "method": {"name": "r²SCAN+rVV10, from the harmonic vibrations at Γ and the Born charges, with the response to a field in r²SCAN", "program": "dft", "known_error": "In our tests of r²SCAN on 200 measured infrared and Raman lines of 41 crystals, half of the frequencies were within 1.6% and nine in ten within 7%, soft ones worst, but no intensity was compared with a measurement."}, "notes": ["By symmetry, the optical modes are 2A1 + 2B1, seen in Raman spectra alone; 4B2 + 6E, seen in both Raman and infrared spectra; and A2, seen in neither.", "Only a few kinds of bond are examined in naming a mode's motion, so it may also stretch others.", "The lines are at their harmonic, transverse frequencies. Stability away from Γ wasn't calculated. Intensities are areas, averaged over directions and for a mole of the formula as it's written. A relative one has the largest as 100, and is null where symmetry forbids the line. Brackets give the direction of the field that is absorbed. Only the main shares of the kinetic energy are given.", "The values leave out spin–orbit coupling.", "The remaining notes are on the crystal's structure and ground state.", "The gap in r²SCAN+rVV10 is typically 20 to 30% too narrow, by our tests.", "With spin–orbit coupling a gap in r²SCAN+rVV10 is usually too narrow, so it needn't be nearer the real one than the gap without."], "caution": "Some of these results are doubtful; see the notes after them.", "values": {"infrared_active_lines": 10, "strongest_line_cm-1": 168, "its_intensity_km_per_mol": 365, "total_intensity_km_per_mol": 1333, "highest_polar_longitudinal_frequency_cm-1": 286, "lines": [{"frequency_cm-1": 47, "symmetry": "E (⊥ c)", "relative_intensity": 0, "raman_active": true, "kinetic_energy": "Te 49%, Cd 28%, Zn 22%"}, {"frequency_cm-1": 61, "symmetry": "B2 (∥ c)", "relative_intensity": 1, "raman_active": true, "kinetic_energy": "Te 53%, Cd 38%"}, {"frequency_cm-1": 62, "symmetry": "B1", "relative_intensity": null, "raman_active": true, "kinetic_energy": "Zn 55%, Te 45%"}, {"frequency_cm-1": 70, "symmetry": "E (⊥ c)", "relative_intensity": 1, "raman_active": true, "kinetic_energy": "Te 65%, Zn 20%"}, {"frequency_cm-1": 124, "symmetry": "A1", "relative_intensity": null, "raman_active": true, "kinetic_energy": "Te 100%"}, {"frequency_cm-1": 126, "symmetry": "A2", "relative_intensity": null, "raman_active": false, "kinetic_energy": "Te 100%"}, {"frequency_cm-1": 137, "symmetry": "A1", "relative_intensity": null, "raman_active": true, "kinetic_energy": "Te 100%"}, {"frequency_cm-1": 144, "symmetry": "E (⊥ c)", "relative_intensity": 34, "raman_active": true, "kinetic_energy": "Cd 48%, Te 38%"}, {"frequency_cm-1": 158, "symmetry": "B2 (∥ c)", "relative_intensity": 20, "raman_active": true, "kinetic_energy": "Te 51%, Cd 47%"}, {"frequency_cm-1": 165, "symmetry": "E (⊥ c)", "relative_intensity": 8, "raman_active": true, "kinetic_energy": "Zn 69%, Te 30%", "motion": "stretches Zn–Te"}, {"frequency_cm-1": 165, "symmetry": "B1", "relative_intensity": null, "raman_active": true, "kinetic_energy": "Te 55%, Zn 45%", "motion": "stretches Zn–Te"}, {"frequency_cm-1": 168, "symmetry": "E (⊥ c)", "relative_intensity": 100, "raman_active": true, "kinetic_energy": "Zn 60%, Te 40%", "motion": "stretches Zn–Te"}, {"frequency_cm-1": 173, "symmetry": "B2 (∥ c)", "relative_intensity": 50, "raman_active": true, "kinetic_energy": "Zn 81%, Te 19%", "motion": "stretches Zn–Te"}, {"frequency_cm-1": 252, "symmetry": "E (⊥ c)", "relative_intensity": 97, "raman_active": true, "kinetic_energy": "Mg 87%", "motion": "stretches Mg–Te"}, {"frequency_cm-1": 274, "symmetry": "B2 (∥ c)", "relative_intensity": 55, "raman_active": true, "kinetic_energy": "Mg 88%", "motion": "stretches Mg–Te"}]}, "structure": {"cell": {"a": 6.249, "c": 12.684}, "sites": [["Mg", "2a", 0, 0, 0], ["Cd", "2b", 0, 0, 0.5], ["Zn", "4d", 0, 0.5, 0.25], ["Te", "8i", 0.2469, 0.2469, 0.134]], "relaxed_in": "r²SCAN+rVV10", "starting_structure": "a calculated one from the Alexandria database"}, "ground_state": {"method": "r²SCAN+rVV10", "program": "dft", "energy_above_hull_meV_per_atom": 17, "magnetic_order": "none"}, "notes_on_the_results": {"notes": ["The second strongest line, at 252 cm⁻¹, is 97% as strong as the strongest, so a small error could make them change places.", "The Born charges, as means over directions and each element's atoms, are 1.91 for Mg, 2.13 for Cd, 2.07 for Zn and −2.04 for Te."]}, "run_times": {"this_property": ["r²SCAN+rVV10 finite-difference Γ-point phonons with their ground state (8 atoms, 75 k-points): 40 s on 16 vCPUs (AMD EPYC).", "r²SCAN DFPT permittivity and Born charges with their ground state (8 atoms, 75 k-points, 6×6×6 k-mesh for the density and further k-points of its own for the field's response): 36 s on 16 vCPUs (AMD EPYC).", "Together these used 20 vCPU-minutes."]}}